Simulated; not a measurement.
{"formula": "SrPuNbO6", "space_group": "P-31c", "property": "band gap", "method": {"name": "HSE06, without phonons or spin–orbit coupling", "program": "dft", "known_error": "We have no test on such magnets, and in our tests on four magnetic dioxides of actinides HSE06 missed the measured gap by 0.3 eV on average."}, "notes": ["Whether the gap is direct is judged in the zone of the magnetic cell, which is twice as large as the crystal's primitive cell and folds its bands.", "Spin–orbit coupling, which is left out, splits a partly filled f shell, and may change this gap markedly.", "The remaining notes are on the crystal's structure and ground state.", "A partly filled 5f shell has several states in r²SCAN, and a calculation can end in one that is up to 0.1 eV per atom above the lowest, with another gap and another ranking of the magnetic orders.", "r²SCAN puts the filled 5f levels of plutonium too high and the empty ones too low, so the real gap may be much wider than r²SCAN's, as it was by 1.5 to 2 eV in our tests of three dioxides.", "r²SCAN can choose the wrong magnetic order, or give one to a crystal that really has none."], "caution": "The crystal's structure or ground state is in some doubt; see the notes after the results.", "structure": {"cell": {"a": 5.575, "c": 10.302}, "sites": [["Sr", "2b", 0, 0, 0], ["Pu", "2c", "1/3", "2/3", 0.25], ["Nb", "2d", "2/3", "1/3", 0.25], ["O", "12i", 0.018, 0.3839, 0.6446]], "relaxed_in": "r²SCAN", "starting_structure": "a calculated one from the Alexandria database"}, "values": {"band_gap_eV": 3.2, "gap_type": "direct", "least_direct_gap_eV": 3.2, "band_gap_with_spin_orbit_eV": null}, "ground_state": {"method": "r²SCAN", "program": "dft", "energy_above_hull_meV_per_atom": 83, "band_gap_eV": 1.42, "band_gap_with_spin_orbit_eV": 1.37, "magnetic_order": "antiferromagnetic", "kind_of_order_is_decided_in_this_method": false}, "notes_on_the_results": {"notes": ["HSE06 with spin–orbit coupling isn't set up here for magnets. The change that the coupling makes in r²SCAN would leave a gap of 3.15 eV, but what it does to this partly filled shell there needn't hold in HSE06.", "The remaining notes are on the crystal's structure and ground state.", "The ground state's moments on plutonium are the spins alone, without the orbital moments that spin–orbit coupling brings. The real moments on plutonium, and their order, may be quite different, or they may vanish.", "The magnetic order is undecided, since the states that were compared may fill their orbitals differently."]}, "run_times": {"this_property": ["HSE06 single point with band energies, with its SCF unconverged, 2 runs (36 atoms, 16 k-points, bands at 6 k-points, spin-polarised): 2.6 to 3.3 min each on 32 vCPUs.", "PBEsol+U single point, 2 runs (36 atoms, 6 k-points, spin-polarised): 17 s to 3.0 min each on 4 vCPUs (AMD EPYC).", "PBEsol+U search for the lowest filling of the orbitals (36 atoms, 6 k-points, spin-polarised, light settings): 4.8 min on 4 vCPUs (AMD EPYC).", "HSE06 single point with band energies (36 atoms, 16 k-points, bands at 6 k-points, spin-polarised): 8.2 min on 32 vCPUs (AMD EPYC).", "Together these used 8.1 vCPU-hours."]}}